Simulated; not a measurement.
{"material": "amorphous SiO₂/largely crystalline HfO₂ with an oxide layer of Nb", "family": "dipole layers between amorphous silica and largely crystalline hafnia", "design": {"dopant": "Nb", "codopant": null, "share": 50}, "added_cations_1e14_per_cm2": {"Nb": 7.26}, "method": "Learned potentials made this structure. NEP89 quenched the two films, and PET-MAD relaxed them, and then, with every mass set to 25 u, melted the middle of the stack at 5000 K, held it at 3200 K for 4.5 ps, cooled it to 1400 K in 9 ps and then to 100 K, and relaxed it. r²SCAN at 500 eV (PAW, Γ point, dipole correction) then relaxed it for up to 12 steps, towards 0.12 eV/Å. Atoms tagged 0 stayed where the potentials put them, and those tagged 2 moved as one body. The undoped stacks' and crystalline oxides' values were calculated beforehand in the DFT code, with the same PAW files. A threshold shift is the vacuum step of a blank, which is the same stack with a layer of HfO₂, less this stack's.", "check_against_measurements": "This method missed its check: for six elements, differences between mean shifts were 0.32 V off, where 0.25 was allowed and predicting no change gives 0.44. That supports a large change's direction, and not its size. The other quantities are unchecked. No measured shift was compared for Nb.", "limits": "There is no silicon channel, gate metal or fixed charge, and the layer was put at the interface by hand. The potentials have no explicit long-range electrostatics. PET-MAD's energies favour large dipoles more than r²SCAN's do, so it probably exaggerates differences between layers. The slab's free faces can set its gap. The melt's height is fixed by an assumed volume for each oxide, which the added thickness mostly repeats.", "note": "This is one small glass. Its step scatters from glass to glass by 0.6 to 1.2 V, depending on the layer, so only the mean of many is a prediction. A state's shares are as the DFT code divides it among the atoms, and another division would give other shares.", "zero_of_the_shifts": "The blank only adds HfO₂ to HfO₂, which should shift nothing, yet its vacuum step lies 0.26 ± 0.05 V from that of the stack with no layer, for an unknown cause. So the zero of these shifts is unsure by about that much, and those from the blank were mostly more negative than the measured ones. This layer's mean shift is negative from the blank and positive from the stack with no layer, so the calculation doesn't show which way it moves a threshold.", "threshold_shift_of_all_cells_V": {"mean": -0.194, "standard_error": 0.054, "cells": 128, "mean_from_the_stack_with_no_layer": 0.071}, "r2SCAN": {"vacuum_step_hafnia_less_silica_eV": -1.472, "slab_gap_eV": 3.328, "highest_filled_state_shares": {"O": 0.95, "Si": 0.0, "Hf": 0.05, "Nb": 0.0}, "lowest_empty_state_shares": {"O": 0.32, "Si": 0.0, "Hf": 0.03, "Nb": 0.65}, "threshold_shift_V": 0.103, "largest_force_left_eV_per_angstrom": 0.094, "dopants": {"Nb": {"effective_coordination_number": 4.8, "oxygen_bond_angstrom": 1.919, "share_of_its_oxygens_on_Si": 0.24, "share_of_its_oxygens_on_Hf": 0.48}}, "Si_O_Si_bridges": 44, "oxygens_on_one_Si": 8, "O_O_bonds": 0}, "structure_from_the_learned_potentials": {"cell_angstrom": [10.5, 10.5, 30.0], "elements": "O O Si O O O O Si Si O O Si O O O Si O O Si Si Si O O Si O O O Si O O Si Si O O O O O Si Si O O O Si Si O O Si O O Si O O O O O O O O O Si O Si Si O O O O Si Si O O Si Hf O O O Hf Hf O O O Hf O Hf O Hf Hf O O Hf Hf O O O O Hf O O O O Hf Hf O Hf Hf O O O O O O O O O Hf Hf Hf Hf O O O O O Hf O O Hf O O O O Hf O O O Hf Hf O O O Hf O O O O Nb O O O Nb Nb O Nb O O Nb O O O O Nb O O O O O O Nb O O Nb O", "tags": "1000101110101100011011011111001100111011010100010001010111100101000010001122121211112122222221222112121221121122111212221221111111121222112212211111111111111111111111111111", "positions_angstrom": [[9.834, 3.315, 9.743], [0.514, 7.755, 8.152], [7.578, 5.099, 6.19], [5.448, 2.96, 7.544], [9.815, 1.244, 11.366], [6.96, 9.418, 5.973], [0.343, 7.667, 13.878], [9.158, 4.606, 10.471], [2.567, 0.594, 9.543], [1.35, 4.02, 5.606], [10.159, 9.194, 11.799], [0.034, 3.964, 6.59], [1.275, 1.552, 9.59], [4.2, 10.162, 13.272], [3.249, 5.728, 5.836], [6.077, 6.374, 8.444], [7.47, 6.648, 5.616], [9.792, 5.979, 9.846], [10.202, 1.758, 9.894], [3.808, 7.034, 6.6], [6.283, 3.583, 10.645], [7.558, 4.561, 10.317], [5.039, 7.69, 5.771], [2.994, 10.188, 14.409], [1.413, 5.273, 12.291], [7.89, 10.135, 10.627], [6.978, 2.152, 10.28], [5.059, 7.036, 11.233], [6.71, 7.757, 7.877], [0.316, 5.029, 7.782], [6.734, 0.58, 9.954], [0.872, 8.635, 12.712], [4.504, 6.445, 7.974], [2.979, 3.756, 7.677], [6.076, 8.261, 17.608], [2.895, 0.14, 11.054], [9.48, 4.464, 12.065], [4.164, 3.02, 8.501], [0.174, 4.648, 13.126], [8.431, 10.494, 13.222], [4.05, 3.232, 5.353], [1.881, 6.067, 9.716], [5.555, 2.891, 5.938], [9.044, 10.365, 11.743], [9.461, 0.794, 8.784], [3.743, 1.508, 8.91], [9.966, 0.881, 7.254], [5.44, 0.311, 10.884], [0.534, 10.145, 6.942], [2.902, 4.169, 6.086], [2.411, 9.718, 8.681], [5.961, 6.512, 10.016], [6.595, 4.036, 5.426], [5.861, 3.938, 12.174], [0.008, 2.388, 6.978], [2.466, 1.14, 14.976], [4.48, 8.516, 11.118], [3.784, 6.057, 11.496], [1.807, 7.796, 11.703], [0.559, 6.25, 8.792], [9.084, 4.483, 6.024], [4.273, 10.025, 11.649], [1.488, 8.949, 7.596], [4.869, 3.75, 9.799], [8.576, 0.774, 6.444], [6.12, 1.372, 5.763], [6.996, 5.216, 7.725], [7.029, 0.372, 6.699], [2.197, 6.282, 11.301], [2.605, 8.134, 6.71], [6.599, 0.377, 8.323], [6.583, 7.89, 6.253], [9.503, 2.088, 17.848], [2.694, 9.073, 21.04], [6.379, 5.498, 24.639], [1.46, 0.25, 22.833], [7.076, 5.396, 19.216], [2.571, 8.997, 23.115], [7.348, 1.934, 14.871], [9.237, 3.749, 22.634], [8.633, 3.887, 18.948], [4.001, 3.564, 20.494], [1.7, 9.722, 13.551], [9.697, 3.891, 20.616], [3.937, 2.0, 24.603], [3.928, 0.147, 20.358], [10.485, 0.247, 24.22], [3.99, 0.251, 22.639], [9.186, 2.0, 24.594], [2.574, 2.0, 23.124], [7.821, 5.498, 23.111], [9.184, 5.503, 24.59], [6.381, 8.993, 24.639], [4.823, 0.966, 15.703], [1.128, 1.998, 24.647], [5.236, 0.244, 24.224], [3.988, 3.747, 22.639], [7.321, 2.213, 17.599], [8.874, 8.648, 15.324], [6.707, 3.746, 22.832], [3.734, 7.346, 20.524], [5.234, 7.245, 24.217], [9.468, 0.766, 16.264], [5.235, 3.746, 24.225], [7.823, 1.997, 23.116], [8.104, 5.412, 21.02], [3.19, 5.422, 21.026], [1.458, 3.748, 22.833], [5.603, 6.75, 19.784], [8.054, 9.095, 20.984], [9.235, 7.247, 22.628], [6.707, 0.246, 22.829], [10.435, 2.063, 19.834], [0.811, 5.728, 16.589], [7.165, 3.541, 16.09], [10.482, 3.748, 24.222], [4.958, 10.054, 17.065], [2.571, 5.5, 23.117], [1.127, 5.5, 24.641], [9.239, 0.252, 22.632], [8.18, 7.225, 19.125], [3.985, 7.245, 22.633], [6.38, 1.994, 24.643], [6.811, 1.865, 19.527], [8.111, 1.989, 21.046], [2.762, 1.988, 20.914], [9.614, 0.235, 20.554], [5.978, 3.823, 19.816], [3.588, 9.177, 18.468], [0.039, 9.018, 20.221], [2.256, 7.075, 19.064], [10.482, 7.247, 24.214], [0.784, 8.296, 16.71], [1.454, 7.248, 22.822], [3.937, 8.996, 24.589], [7.821, 8.997, 23.109], [6.622, 8.635, 19.594], [5.08, 3.224, 16.32], [6.705, 7.247, 22.822], [1.129, 8.995, 24.639], [9.615, 7.294, 20.553], [9.186, 8.998, 24.584], [3.936, 5.5, 24.594], [9.239, 3.594, 16.359], [8.63, 6.496, 16.5], [5.924, 5.318, 13.552], [4.551, 5.152, 14.69], [3.72, 4.332, 18.518], [0.155, 5.591, 20.443], [3.433, 2.05, 16.344], [8.168, 0.312, 15.066], [7.375, 4.694, 14.453], [2.471, 7.94, 17.492], [0.89, 2.57, 17.133], [6.067, 6.88, 12.463], [7.275, 7.811, 16.141], [5.167, 1.726, 20.675], [5.131, 9.004, 20.828], [3.62, 1.152, 17.976], [3.391, 9.297, 15.765], [4.27, 4.934, 16.868], [5.866, 0.037, 18.931], [6.286, 7.101, 14.904], [10.111, 5.429, 14.456], [8.544, 0.491, 18.937], [6.248, 5.2, 17.269], [6.747, 9.835, 15.9], [0.611, 3.992, 15.873], [0.715, 3.382, 14.021], [3.604, 6.721, 16.666], [10.205, 7.127, 15.574], [2.713, 3.914, 16.031]]}, "structure_after_r2SCAN": {"cell_angstrom": [10.5, 10.5, 30.0], "elements": "O O Si O O O O Si Si O O Si O O O Si O O Si Si Si O O Si O O O Si O O Si Si O O O O O Si Si O O O Si Si O O Si O O Si O O O O O O O O O Si O Si Si O O O O Si Si O O Si Hf O O O Hf Hf O O O Hf O Hf O Hf Hf O O Hf Hf O O O O Hf O O O O Hf Hf O Hf Hf O O O O O O O O O Hf Hf Hf Hf O O O O O Hf O O Hf O O O O Hf O O O Hf Hf O O O Hf O O O O Nb O O O Nb Nb O Nb O O Nb O O O O Nb O O O O O O Nb O O Nb O", "tags": "1000101110101100011011011111001100111011010100010001010111100101000010001122121211112122222221222112121221121122111212221221111111121222112212211111111111111111111111111111", "positions_angstrom": [[9.853, 3.293, 9.698], [0.514, 7.755, 8.152], [7.578, 5.099, 6.19], [5.448, 2.96, 7.544], [9.777, 1.24, 11.371], [6.96, 9.418, 5.973], [0.103, 7.517, 13.687], [9.174, 4.566, 10.449], [2.58, 0.582, 9.555], [1.35, 4.02, 5.606], [10.299, 9.191, 11.609], [0.034, 3.964, 6.59], [1.28, 1.525, 9.631], [4.192, 9.998, 13.252], [3.249, 5.728, 5.836], [6.077, 6.374, 8.444], [7.47, 6.648, 5.616], [9.807, 5.957, 9.86], [10.205, 1.74, 9.901], [3.808, 7.034, 6.6], [6.3, 3.538, 10.618], [7.575, 4.514, 10.295], [5.039, 7.69, 5.771], [3.001, 9.958, 14.397], [1.482, 5.067, 12.204], [7.922, 10.085, 10.604], [6.972, 2.097, 10.287], [5.064, 6.961, 11.226], [6.71, 7.757, 7.877], [0.316, 5.029, 7.782], [6.75, 0.527, 9.954], [0.839, 8.489, 12.639], [4.504, 6.445, 7.974], [2.979, 3.756, 7.677], [6.063, 7.986, 17.574], [2.922, 0.099, 11.053], [9.507, 4.357, 12.031], [4.164, 3.02, 8.501], [0.246, 4.448, 13.049], [8.574, 10.227, 13.204], [4.05, 3.232, 5.353], [1.903, 6.011, 9.666], [5.555, 2.891, 5.938], [9.111, 10.29, 11.688], [9.461, 0.794, 8.784], [3.743, 1.508, 8.91], [9.966, 0.881, 7.254], [5.471, 0.206, 10.886], [0.534, 10.145, 6.942], [2.902, 4.169, 6.086], [2.411, 9.718, 8.681], [5.997, 6.479, 10.016], [6.595, 4.036, 5.426], [5.876, 3.863, 12.148], [0.008, 2.388, 6.978], [2.471, 0.898, 15.002], [4.451, 8.424, 11.079], [3.816, 5.942, 11.45], [1.821, 7.628, 11.706], [0.559, 6.25, 8.792], [9.084, 4.483, 6.024], [4.28, 9.93, 11.628], [1.488, 8.949, 7.596], [4.884, 3.738, 9.791], [8.576, 0.774, 6.444], [6.12, 1.372, 5.763], [6.996, 5.216, 7.725], [7.029, 0.372, 6.699], [2.229, 6.141, 11.256], [2.605, 8.134, 6.71], [6.599, 0.377, 8.323], [6.583, 7.89, 6.253], [9.563, 1.865, 17.771], [2.71, 8.786, 20.962], [6.408, 5.212, 24.561], [1.489, -0.036, 22.755], [7.096, 5.107, 19.14], [2.6, 8.71, 23.037], [7.385, 1.651, 14.765], [9.266, 3.462, 22.557], [8.686, 3.634, 18.869], [4.027, 3.27, 20.406], [1.695, 9.472, 13.577], [9.731, 3.627, 20.546], [3.966, 1.714, 24.526], [3.934, -0.13, 20.283], [10.513, -0.04, 24.142], [4.019, -0.036, 22.561], [9.214, 1.713, 24.517], [2.603, 1.713, 23.046], [7.85, 5.211, 23.033], [9.213, 5.216, 24.513], [6.409, 8.706, 24.562], [4.845, 0.714, 15.676], [1.157, 1.712, 24.569], [5.264, -0.042, 24.146], [4.016, 3.46, 22.562], [7.349, 1.996, 17.527], [8.893, 8.437, 15.378], [6.735, 3.459, 22.754], [3.752, 7.055, 20.449], [5.263, 6.958, 24.14], [9.514, 0.54, 16.196], [5.264, 3.46, 24.147], [7.852, 1.71, 23.039], [8.13, 5.147, 20.94], [3.211, 5.133, 20.944], [1.486, 3.462, 22.756], [5.621, 6.457, 19.727], [8.076, 8.805, 20.907], [9.263, 6.96, 22.55], [6.736, -0.04, 22.752], [10.472, 1.801, 19.781], [0.885, 5.519, 16.494], [7.212, 3.252, 15.955], [10.511, 3.461, 24.145], [4.983, 9.794, 17.015], [2.6, 5.213, 23.04], [1.155, 5.214, 24.563], [9.267, -0.035, 22.554], [8.19, 6.95, 19.01], [4.014, 6.959, 22.556], [6.408, 1.708, 24.566], [6.839, 1.58, 19.438], [8.13, 1.7, 20.966], [2.785, 1.696, 20.844], [9.635, -0.025, 20.471], [6.006, 3.543, 19.747], [3.595, 8.918, 18.41], [0.033, 8.745, 20.12], [2.25, 6.82, 18.988], [10.511, 6.961, 24.137], [0.844, 8.08, 16.569], [1.482, 6.962, 22.745], [3.966, 8.709, 24.512], [7.85, 8.71, 23.032], [6.624, 8.349, 19.543], [5.121, 2.976, 16.216], [6.734, 6.96, 22.744], [1.158, 8.708, 24.562], [9.617, 7.024, 20.465], [9.215, 8.712, 24.507], [3.964, 5.214, 24.517], [9.291, 3.35, 16.264], [8.711, 6.224, 16.394], [5.944, 5.208, 13.534], [4.559, 4.977, 14.646], [3.762, 4.023, 18.416], [0.169, 5.331, 20.366], [3.466, 1.814, 16.334], [8.208, 0.03, 15.033], [7.391, 4.508, 14.398], [2.496, 7.682, 17.423], [0.946, 2.37, 17.094], [6.045, 6.809, 12.478], [7.321, 7.538, 16.177], [5.188, 1.444, 20.584], [5.141, 8.721, 20.763], [3.652, 0.908, 17.964], [3.42, 9.038, 15.717], [4.319, 4.69, 16.778], [5.914, -0.251, 18.865], [6.346, 6.886, 14.901], [10.225, 5.22, 14.394], [8.585, 0.246, 18.848], [6.302, 4.948, 17.193], [6.776, 9.574, 15.888], [0.675, 3.776, 15.787], [0.769, 3.16, 13.925], [3.713, 6.496, 16.664], [10.239, 6.929, 15.47], [2.756, 3.677, 15.94]]}, "run_times": ["melt and quench of 2 cells with the learned potential PET-MAD, 64 runs (172 atoms): 2,460 to 5,323 s each on 4 vCPUs (AMD EPYC, Intel Xeon).", "r²SCAN relaxation, 128 runs (172 atoms): 103 to 619 s each on 16 vCPUs (AMD EPYC, Intel Xeon).", "HSE06 single point, 4 runs (172 atoms): 422 to 573 s each on 16 vCPUs (AMD EPYC)."]}